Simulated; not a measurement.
{"material": "amorphous SiO₂/largely crystalline HfO₂ with an oxide layer of 50% Ga and 50% Tc", "family": "dipole layers between amorphous silica and largely crystalline hafnia", "design": {"dopant": "Ga", "codopant": "Tc", "share": 50}, "added_cations_1e14_per_cm2": {"Ga": 3.63, "Tc": 3.63}, "method": "Learned potentials made this structure. NEP89 quenched the two films, and PET-MAD relaxed them, and then, with every mass set to 25 u, melted the middle of the stack at 5000 K, held it at 3200 K for 4.5 ps, cooled it to 1400 K in 9 ps and then to 100 K, and relaxed it. r²SCAN at 500 eV (PAW, Γ point, dipole correction) then relaxed it for up to 12 steps, towards 0.12 eV/Å. Atoms tagged 0 stayed where the potentials put them, and those tagged 2 moved as one body. The undoped stacks' and crystalline oxides' values were calculated beforehand in the DFT code, with the same PAW files. A threshold shift is the vacuum step of a blank, which is the same stack with a layer of HfO₂, less this stack's. In trials with Tc alone, no chain of bonds joined the silica to the hafnia in 8 of 11 cells. The shift of such a cell is that of two separate faces with the oxide between them, and not of a bonded gate stack.", "check_against_measurements": "This method missed its check: for six elements, differences between mean shifts were 0.32 V off, where 0.25 was allowed and predicting no change gives 0.44. That supports a large change's direction, and not its size. The other quantities are unchecked. No measured shift was compared for Ga. No measured shift was compared for Tc.", "limits": "There is no silicon channel, gate metal or fixed charge, and the layer was put at the interface by hand. The potentials have no explicit long-range electrostatics. PET-MAD's energies favour large dipoles more than r²SCAN's do, so it probably exaggerates differences between layers. The slab's free faces can set its gap. The melt's height is fixed by an assumed volume for each oxide, which the added thickness mostly repeats.", "note": "This is one small glass. Its step scatters from glass to glass by 0.6 to 1.2 V, depending on the layer, so only the mean of many is a prediction. A state's shares are as the DFT code divides it among the atoms, and another division would give other shares.", "zero_of_the_shifts": "The blank only adds HfO₂ to HfO₂, which should shift nothing, yet its vacuum step lies 0.26 ± 0.05 V from that of the stack with no layer, for an unknown cause. So the zero of these shifts is unsure by about that much, and those from the blank were mostly more negative than the measured ones. This layer's mean shift is negative from the blank and positive from the stack with no layer, so the calculation doesn't show which way it moves a threshold.", "threshold_shift_of_all_cells_V": {"mean": -0.066, "standard_error": 0.079, "cells": 108, "mean_from_the_stack_with_no_layer": 0.228}, "r2SCAN": {"vacuum_step_hafnia_less_silica_eV": -0.815, "slab_gap_eV": 0.903, "highest_filled_state_shares": {"O": 0.95, "Si": 0.0, "Hf": 0.05, "Tc": 0.0, "Ga": 0.0}, "lowest_empty_state_shares": {"O": 0.48, "Si": 0.0, "Hf": 0.02, "Tc": 0.49, "Ga": 0.01}, "threshold_shift_V": -0.476, "largest_force_left_eV_per_angstrom": 0.472, "dopants": {"Ga": {"effective_coordination_number": 3.63, "oxygen_bond_angstrom": 1.834, "share_of_its_oxygens_on_Si": 0.25, "share_of_its_oxygens_on_Hf": 0.25}, "Tc": {"effective_coordination_number": 4.19, "oxygen_bond_angstrom": 1.747, "share_of_its_oxygens_on_Si": 0.0, "share_of_its_oxygens_on_Hf": 0.44}}, "Si_O_Si_bridges": 47, "oxygens_on_one_Si": 2, "O_O_bonds": 0}, "structure_from_the_learned_potentials": {"cell_angstrom": [10.5, 10.5, 31.0], "elements": "O Si O Si O O O Si Si Si Si O O O O O O O Si O O O O O O O O Si Si O O O Si Si Si Si O O O O O Si O Si Si O O Si O O O Si Si Si O O Si O O O O O O O O O O Si Si O O Si O O O Hf Hf O O O O Hf Hf O O Hf O O O Hf Hf O Hf O O O O O O Hf Hf Hf O Hf Hf O O O O O O O O O Hf Hf Hf O O O O Hf Hf O O O Hf O O Hf O Hf Hf O Hf O O O O Hf O O O O O O O O O O Tc O O Ga Tc O O O O O O O Tc O Ga Tc O O Ga O O Ga", "tags": "0001110010001000011100110010001011000011000011100001111111001111101111101221112211222212211111211122221112111111111222212222221111212121221222221111111111111111111111111111", "positions_angstrom": [[5.39, 8.342, 5.993], [2.246, 3.444, 6.076], [2.34, 6.485, 8.061], [2.438, 8.901, 11.639], [9.028, 5.366, 10.764], [6.051, 9.726, 12.691], [1.194, 2.421, 5.359], [0.856, 8.887, 6.575], [7.74, 4.528, 10.239], [4.861, 2.137, 6.691], [2.404, 6.354, 6.432], [0.125, 1.775, 7.684], [9.818, 9.308, 10.354], [1.341, 10.381, 6.138], [5.27, 7.155, 8.308], [6.27, 3.005, 6.703], [5.158, 4.375, 8.551], [2.935, 3.835, 9.895], [1.62, 1.266, 11.347], [5.919, 7.096, 12.837], [3.773, 2.955, 5.784], [7.704, 4.504, 8.587], [10.489, 9.467, 14.646], [3.878, 4.69, 12.136], [3.962, 6.274, 6.063], [1.108, 8.76, 8.172], [2.486, 8.034, 10.271], [6.443, 4.4, 7.556], [5.823, 9.786, 6.606], [7.312, 9.922, 6.017], [7.548, 0.012, 10.605], [1.628, 7.661, 5.837], [5.357, 4.124, 11.713], [7.682, 2.947, 12.613], [0.986, 2.712, 8.664], [5.941, 8.342, 9.164], [6.418, 5.698, 6.564], [5.719, 9.681, 8.235], [2.627, 10.498, 11.384], [0.938, 8.68, 12.262], [4.353, 1.982, 8.242], [0.433, 1.247, 6.18], [5.031, 0.62, 6.133], [8.786, 10.09, 6.57], [10.219, 9.674, 11.886], [5.255, 8.417, 10.596], [3.651, 8.459, 12.61], [1.553, 7.498, 9.074], [9.752, 8.802, 6.307], [9.444, 0.815, 5.718], [1.853, 4.984, 5.741], [2.529, 4.044, 11.475], [0.066, 5.202, 10.292], [5.226, 8.386, 12.21], [0.206, 0.722, 11.988], [2.17, 2.586, 12.112], [7.408, 10.44, 12.212], [5.089, 2.851, 10.694], [0.121, 3.906, 9.311], [8.699, 10.322, 8.185], [7.564, 8.217, 9.338], [6.352, 5.139, 10.876], [2.868, 9.107, 18.239], [0.319, 6.633, 9.607], [1.437, 1.656, 9.798], [2.088, 3.343, 7.675], [1.2, 4.985, 11.459], [8.426, 9.584, 9.576], [4.33, 3.213, 9.303], [7.91, 3.083, 10.987], [7.613, 1.351, 12.918], [5.295, 6.881, 6.706], [7.31, 8.635, 15.216], [7.8, 0.532, 25.637], [7.472, 9.282, 23.824], [10.165, 5.815, 21.545], [10.125, 0.911, 18.929], [1.792, 4.203, 17.049], [10.241, 0.537, 25.586], [4.944, 9.288, 23.627], [8.182, 1.142, 18.126], [6.916, 0.35, 19.587], [1.11, 4.032, 24.112], [2.549, 4.031, 25.639], [4.99, 7.536, 25.586], [8.946, 5.782, 25.212], [6.089, 0.392, 21.954], [7.8, 4.032, 25.641], [2.223, 2.282, 23.825], [1.012, 2.355, 21.303], [5.025, 5.44, 21.494], [1.046, 4.259, 21.912], [7.553, 7.134, 19.979], [8.948, 7.655, 21.294], [2.55, 0.531, 25.638], [3.279, 9.047, 20.576], [6.259, 10.372, 17.511], [3.931, 3.905, 20.97], [7.472, 2.283, 23.825], [3.695, 5.781, 25.213], [3.696, 9.28, 25.212], [6.36, 4.033, 24.114], [8.756, 3.722, 13.459], [5.072, 9.176, 21.5], [10.304, 9.254, 21.423], [2.222, 9.282, 23.824], [9.652, 2.529, 20.354], [8.799, 10.295, 20.25], [6.043, 7.439, 21.972], [8.814, 4.45, 22.146], [7.692, 7.614, 18.083], [6.251, 3.861, 22.042], [0.619, 0.538, 22.09], [0.866, 7.535, 21.958], [7.996, 3.848, 20.557], [1.109, 0.532, 24.113], [8.946, 2.282, 25.214], [10.241, 4.037, 25.583], [10.195, 2.289, 23.628], [9.048, 5.511, 19.836], [7.801, 7.532, 25.638], [1.11, 7.532, 24.11], [8.945, 9.282, 25.213], [2.55, 7.53, 25.637], [10.194, 9.291, 23.627], [10.194, 5.791, 23.627], [2.791, 0.334, 19.509], [1.447, 1.862, 19.376], [6.65, 2.299, 20.09], [6.225, 8.001, 16.895], [2.222, 5.78, 23.824], [4.916, 2.215, 21.361], [6.36, 7.532, 24.113], [6.469, 5.455, 20.076], [6.359, 0.531, 24.112], [0.85, 9.884, 19.821], [7.473, 5.781, 23.826], [10.241, 7.537, 25.583], [5.592, 0.988, 15.324], [3.695, 2.281, 25.214], [4.945, 2.288, 23.63], [4.99, 4.036, 25.585], [4.991, 0.534, 25.584], [4.944, 5.791, 23.629], [8.742, 9.475, 12.686], [1.858, 6.683, 18.737], [8.486, 0.918, 15.51], [6.735, 2.866, 16.741], [9.392, 4.607, 16.208], [10.215, 2.622, 17.507], [4.101, 0.216, 15.873], [0.185, 0.002, 17.31], [0.743, 4.592, 14.614], [8.994, 8.563, 14.525], [0.456, 3.604, 16.236], [2.994, 1.396, 21.314], [8.718, 6.734, 14.067], [6.193, 3.568, 12.972], [3.468, 0.935, 17.314], [2.96, 0.393, 14.665], [6.319, 8.893, 19.937], [4.426, 9.018, 16.002], [3.211, 7.597, 19.085], [0.762, 2.08, 15.218], [9.502, 5.077, 14.383], [7.163, 1.268, 16.574], [3.768, 6.749, 20.584], [4.804, 0.605, 19.805], [6.843, 6.876, 14.336], [6.084, 6.371, 15.857], [4.586, 7.163, 18.089], [0.021, 0.47, 15.619]]}, "structure_after_r2SCAN": {"cell_angstrom": [10.5, 10.5, 31.0], "elements": "O Si O Si O O O Si Si Si Si O O O O O O O Si O O O O O O O O Si Si O O O Si Si Si Si O O O O O Si O Si Si O O Si O O O Si Si Si O O Si O O O O O O O O O O Si Si O O Si O O O Hf Hf O O O O Hf Hf O O Hf O O O Hf Hf O Hf O O O O O O Hf Hf Hf O Hf Hf O O O O O O O O O Hf Hf Hf O O O O Hf Hf O O O Hf O O Hf O Hf Hf O Hf O O O O Hf O O O O O O O O O O Tc O O Ga Tc O O O O O O O Tc O Ga Tc O O Ga O O Ga", "tags": "0001110010001000011100110010001011000011000011100001111111001111101111101221112211222212211111211122221112111111111222212222221111212121221222221111111111111111111111111111", "positions_angstrom": [[5.39, 8.342, 5.993], [2.246, 3.444, 6.076], [2.34, 6.485, 8.061], [2.514, 8.893, 11.634], [9.038, 5.358, 10.762], [6.161, 9.691, 12.737], [1.194, 2.421, 5.359], [0.856, 8.887, 6.575], [7.754, 4.512, 10.245], [4.861, 2.137, 6.691], [2.404, 6.354, 6.432], [0.125, 1.775, 7.684], [9.855, 9.242, 10.33], [1.341, 10.381, 6.138], [5.27, 7.155, 8.308], [6.27, 3.005, 6.703], [5.158, 4.375, 8.551], [2.957, 3.842, 9.905], [1.672, 1.252, 11.316], [5.99, 7.105, 13.009], [3.773, 2.955, 5.784], [7.704, 4.504, 8.587], [10.704, 9.429, 14.83], [3.908, 4.648, 12.164], [3.962, 6.274, 6.063], [1.108, 8.76, 8.172], [2.513, 8.031, 10.26], [6.443, 4.4, 7.556], [5.823, 9.786, 6.606], [7.312, 9.922, 6.017], [7.631, -0.033, 10.655], [1.628, 7.661, 5.837], [5.382, 4.076, 11.73], [7.731, 2.922, 12.628], [0.986, 2.712, 8.664], [5.941, 8.342, 9.164], [6.418, 5.698, 6.564], [5.719, 9.681, 8.235], [2.69, 10.491, 11.367], [1.01, 8.687, 12.272], [4.353, 1.982, 8.242], [0.433, 1.247, 6.18], [5.031, 0.62, 6.133], [8.786, 10.09, 6.57], [10.286, 9.648, 11.837], [5.352, 8.357, 10.645], [3.727, 8.446, 12.601], [1.553, 7.498, 9.074], [9.752, 8.802, 6.307], [9.444, 0.815, 5.718], [1.853, 4.984, 5.741], [2.552, 4.035, 11.485], [0.078, 5.193, 10.305], [5.32, 8.354, 12.266], [0.252, 0.699, 11.922], [2.195, 2.567, 12.102], [7.521, 10.404, 12.269], [5.109, 2.827, 10.685], [0.121, 3.906, 9.311], [8.699, 10.322, 8.185], [7.573, 8.216, 9.297], [6.37, 5.108, 10.905], [3.451, 9.383, 18.588], [0.337, 6.627, 9.629], [1.488, 1.652, 9.772], [2.088, 3.343, 7.675], [1.216, 4.965, 11.466], [8.455, 9.558, 9.571], [4.341, 3.21, 9.305], [7.946, 3.066, 10.994], [7.734, 1.327, 12.945], [5.295, 6.881, 6.706], [7.579, 8.682, 15.299], [8.704, 0.917, 25.931], [8.375, 9.667, 24.117], [11.053, 6.231, 21.826], [10.876, 1.281, 19.159], [2.437, 4.173, 16.554], [11.144, 0.922, 25.88], [5.847, 9.674, 23.921], [8.734, 1.636, 18.415], [7.666, 0.748, 20.132], [2.013, 4.417, 24.406], [3.452, 4.416, 25.933], [5.894, 7.922, 25.879], [9.849, 6.168, 25.506], [6.862, 0.71, 22.113], [8.703, 4.417, 25.935], [3.126, 2.667, 24.118], [1.77, 2.746, 21.552], [5.92, 5.87, 21.804], [1.906, 4.639, 22.176], [8.413, 7.524, 20.205], [9.854, 8.082, 21.485], [3.453, 0.916, 25.932], [4.146, 9.651, 20.828], [6.905, 10.465, 17.66], [4.814, 4.406, 21.184], [8.376, 2.669, 24.119], [4.598, 6.167, 25.507], [4.599, 9.666, 25.506], [7.263, 4.419, 24.407], [8.783, 3.747, 13.46], [5.878, 9.349, 21.85], [11.186, 9.662, 21.701], [3.125, 9.667, 24.118], [10.434, 2.904, 20.575], [9.59, 10.731, 20.55], [7.073, 7.781, 22.276], [9.709, 4.85, 22.411], [8.258, 7.839, 18.261], [7.106, 4.298, 22.347], [1.515, 0.928, 22.371], [1.759, 7.959, 22.246], [8.842, 4.283, 20.847], [2.012, 0.918, 24.407], [9.849, 2.668, 25.508], [11.144, 4.423, 25.876], [11.098, 2.674, 23.922], [9.898, 5.934, 20.109], [8.704, 7.917, 25.932], [2.013, 7.918, 24.404], [9.849, 9.667, 25.507], [3.453, 7.916, 25.93], [11.097, 9.677, 23.92], [11.097, 6.176, 23.921], [3.639, 0.855, 19.687], [2.176, 2.249, 19.559], [7.522, 2.72, 20.511], [6.719, 8.056, 17.114], [3.126, 6.166, 24.118], [5.701, 2.69, 21.611], [7.263, 7.918, 24.406], [7.312, 5.877, 20.348], [7.262, 0.917, 24.406], [1.622, 10.321, 20.046], [8.376, 6.167, 24.12], [11.144, 7.922, 25.877], [5.976, 1.019, 15.4], [4.598, 2.666, 25.508], [5.848, 2.673, 23.924], [5.893, 4.422, 25.879], [5.894, 0.919, 25.878], [5.847, 6.176, 23.922], [8.88, 9.459, 12.736], [2.626, 7.033, 19.598], [8.816, 1.107, 15.724], [6.884, 2.85, 16.886], [9.754, 4.447, 16.236], [10.938, 2.817, 17.59], [4.545, 0.283, 16.008], [0.454, 0.177, 17.538], [0.907, 4.559, 14.479], [9.243, 8.508, 14.574], [0.955, 3.562, 16.069], [3.782, 1.92, 21.48], [8.879, 6.701, 14.146], [6.22, 3.487, 12.97], [4.014, 1.115, 17.444], [3.353, 0.345, 14.842], [7.073, 9.286, 20.229], [4.928, 9.116, 16.338], [3.944, 8.063, 19.6], [1.066, 1.958, 15.19], [9.606, 4.992, 14.475], [7.693, 1.405, 16.992], [4.763, 7.48, 21.192], [5.605, 1.315, 19.849], [7.001, 6.947, 14.473], [6.479, 6.423, 16.104], [5.228, 7.449, 18.569], [0.288, 0.417, 15.802]]}, "run_times": ["melt and quench of 2 cells with the learned potential PET-MAD, 64 runs (172 atoms): 3,094 to 6,171 s each on 4 vCPUs (AMD EPYC, Intel Xeon).", "r²SCAN relaxation, 128 runs (172 atoms): 133 to 1,219 s each on 16 vCPUs (AMD EPYC, Intel Xeon).", "HSE06 single point, 4 runs (172 atoms): 680 to 1,584 s each on 16 vCPUs (AMD EPYC, Intel Xeon)."]}